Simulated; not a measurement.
{"formula": "Ag6AuSn", "space_group": "Pmm2", "property": "electric field gradients and quadrupole couplings", "method": {"name": "r²SCAN", "program": "dft", "known_error": "These runs use's own PAW data, which differ from the ground state's."}, "notes": ["The gradients are for atoms at rest. Vzz is the tensor's principal value of largest size. A coupling is the size of eQVzz/h, for the isotope's tabulated quadrupole moment Q (Stone, IAEA, INDC(NDS)-0833, 2021). A site's number counts its element's sites in the structure's order.", "Spin–orbit coupling is left out, which can move the gradients at and beside Au and Sn. In our tests it moved some heavy elements' by next to nothing, and Bi's in Bi₂Se₃ by over half."], "caution": "Some of these results are doubtful; see the notes after them.", "structure": {"cell": {"a": 4.822, "b": 5.873, "c": 5.091}, "sites": [["Ag", "1a", 0, 0, 0], ["Ag", "1d", 0.5, 0.5, 0.3345], ["Ag", "2g", 0, 0.2542, 0.5038], ["Ag", "2h", 0.5, 0.254, 0.8364], ["Au", "1b", 0, 0.5, -0.0012], ["Sn", "1c", 0.5, 0, 0.3397]], "relaxed_in": "r²SCAN", "starting_structure": "a calculated one from the Open Quantum Materials Database"}, "values": {"sites": {"Ag1": {"Vzz_1e21_V_per_m2": -1.55, "asymmetry": 0.13}, "Ag2": {"Vzz_1e21_V_per_m2": 1.74, "asymmetry": 0.13}, "Ag3": {"Vzz_1e21_V_per_m2": 0.74, "asymmetry": 0.78}, "Ag4": {"Vzz_1e21_V_per_m2": 1.07, "asymmetry": 0.16}, "Au": {"Vzz_1e21_V_per_m2": 3.74, "asymmetry": 0.33, "Vzz_axis": "along b (towards a neighbouring Ag)", "isotope": "197Au", "quadrupole_coupling_size_MHz": 49.5, "highest_NQR_line_MHz": 25.2}, "Sn": {"Vzz_1e21_V_per_m2": null}}}, "ground_state": {"method": "r²SCAN", "program": "dft", "energy_above_hull_meV_per_atom": 20, "magnetic_order": "none"}, "notes_on_the_results": {"notes": ["In 10²¹ V/m², Vzz comes out as +0.47 (asymmetry 0.26) at Sn. That isn't given as a value, since it changes much with the k-points.", "At Au, a coarser mesh of k-points changes the gradient by 7%.", "By Löwdin's projections in the DFT code, Au's d orbitals hold 9.81 electrons, and dxy + dx²−y² − (dxz + dyz)/2 − dz² is 0.00, with z along the axis of Vzz. These counts move charge from anions to cations, so they compare only between sites with like neighbours, and to about 0.03 electron. A positive imbalance makes Vzz more positive, but uneven p orbitals, which aren't counted, often outweigh it.", "The gradient at Au is less sure than the known error says. Those of linear gold(I) were 11 to 38% too small, and those of square-planar gold(III) up to 1.9 mm/s off, most of all where the measured one is near zero.", "At Ag1, Ag2, Ag3 and Ag4, a coarser mesh of k-points may change the gradient by up to a quarter, or by 0.04 × 10²¹ V/m² where it is small."]}, "run_times": {"this_property": ["r²SCAN single point with electric field gradients (8 atoms, 2,640 k-points): 4.5 min on 4 vCPUs (Intel Xeon).", "r²SCAN single point with electric field gradients on a coarser k-mesh as a check (8 atoms, 1,296 k-points): 2.7 min on 4 vCPUs (Intel Xeon).", "r²SCAN single point (8 atoms, 588 k-points): 74 s on 4 vCPUs (AMD EPYC).", "Together these used 34 vCPU-minutes."]}}